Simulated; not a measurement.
{"formula": "Cs2TlWF6", "space_group": "Fm-3m", "property": "a calculation that gave no result", "of": {"calculation": "magnetocrystalline anisotropy", "settings": {"functional": "r2SCAN", "self-consistent": false}}, "method": {"name": "magnetocrystalline anisotropy, for the crystal as relaxed in r²SCAN+U (U = 3 eV on W)", "program": "dft"}, "notes": ["The remaining notes are on the crystal's structure and ground state.", "The gap in r²SCAN+U may be too narrow, but a U on Mo or W can also open a gap in a crystal that is really a metal.", "The magnetic orders were compared without spin–orbit coupling, which is strong on W, and can change which is lowest.", "r²SCAN+U can choose the wrong magnetic order, or give one to a crystal that really has none."], "caution": "The crystal's structure or ground state is in some doubt; see the notes after the results.", "structure": {"cell": {"a": 9.439}, "sites": [["Cs", "8c", 0.25, 0.25, 0.25], ["Tl", "4a", 0, 0, 0], ["W", "4b", 0.5, 0.5, 0.5], ["F", "24e", 0.2801, 0, 0]], "relaxed_in": "r²SCAN+U (U = 3 eV on W)", "starting_structure": "a guess, made by putting other elements into a known structure and scaling its cell"}, "ground_state": {"method": "r²SCAN+U", "program": "dft", "energy_above_hull_meV_per_atom": 29, "magnetic_order": "ferromagnetic", "kind_of_order_is_decided_in_this_method": false}, "notes_on_the_results": {"notes": ["It gave no orbital moments. In r²SCAN the spin moments within atomic spheres are W 1.47, F 0.04 μB. This calculation leaves out the U, so its moments and gap differ from the ground state's. The net spin moment gives μ₀M = 0.17 T. Without spin–orbit coupling, and on a rough k-mesh, the gap is about 1.9 eV. The crystal and its order are cubic, so to second order in the coupling no direction is favoured. The fourth-order constant that is left isn't calculated. No orbital moments are given, since they come from second variation, which fails for this crystal. The finest k-mesh has 64 points, with a smearing of 0.05 eV.", "The remaining notes are on the crystal's structure and ground state.", "The magnetic order is undecided, since the lowest states are too close to rank with confidence.", "The gap depends on the order: in r²SCAN+U and on the same k-points, another state, with opposed spins and no net moment, has a gap that is 0.10 eV wider."]}, "run_times": {"this_calculation": ["r²SCAN single point with force-theorem magnetic anisotropy, stopped by an error (10 atoms, 4×4×4 k-mesh, spin-polarised): 11 s on 16 vCPUs (Intel Xeon).", "r²SCAN single point (10 atoms, 4×4×4 k-mesh, spin-polarised): 15 s on 4 vCPUs (Intel Xeon).", "Together these used 3.9 vCPU-minutes."]}}